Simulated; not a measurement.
{"formula": "SrNb5O13", "space_group": "Pbcm", "property": "relaxed structure and formation energy", "method": {"name": "r²SCAN", "program": "dft", "known_error": "On oxides and halides in our tests, it missed measured formation enthalpies by 0.07 eV per atom and volumes by 1% on average. Its competing phases and elements may have used any of our builds. Put on one zero, their energies agreed within 0.13 meV per atom in nine of ten, but about one magnetic run in fifty ended in another state."}, "notes": ["A learned potential took the relaxation's first steps, and DFT finished it. No distortion of lower symmetry was looked for, except any that an order of spins or orbitals brings, so the crystal may be unstable against one.", "The hull is built from a list of measured and predicted phases of these elements, in the same method. Most of those were relaxed by a learned potential and then loosely by DFT, which in a few left the potential's cell as it was.", "In our tests the cohesive energies of 22 transition metals missed by 0.4 eV per atom on average, and a compound carries its elements' errors in proportion.", "A label such as Nb1 counts that element's sites, in the structure's order.", "The formation energy is relative to fcc Sr (ferromagnetic in r²SCAN, unlike the real metal; the moments lower that metal by about 8 meV per Sr atom), bcc Nb and O₂ molecules.", "Our list of phases has no other structure of this formula, so none was compared.", "Without a U, r²SCAN can turn an insulating oxide or halide with moments into a metal.", "r²SCAN can give a metal moments that are too large, or that the real one lacks, and can choose the wrong order."], "caution": "Some of these results are doubtful; see the notes after them.", "structure": {"cell": {"a": 5.666, "b": 10.82, "c": 16.287}, "sites": [["Sr", "4d", 0.2314, 0.1702, 0.25], ["Nb", "4c", 0.3178, 0.25, 0], ["Nb", "8e", 0.1674, 0.5627, 0.0799], ["Nb", "8e", 0.3331, 0.6336, 0.6365], ["O", "4d", 0.3932, 0.8296, 0.25], ["O", "8e", 0.0929, 0.5112, 0.6493], ["O", "8e", 0.1162, 0.7178, 0.1305], ["O", "8e", 0.1269, 0.104, 0.5062], ["O", "8e", 0.3628, 0.6265, 0.5113], ["O", "8e", 0.396, 0.2462, 0.1141], ["O", "8e", 0.4148, 0.0001, 0.6402]], "relaxed_in": "r²SCAN", "before_relaxation": {"source": "a guess, made by putting other elements into another crystal's structure, and relaxing or resizing it with learned potentials", "space_group": "Pbcm", "cell": {"a": 5.693, "b": 10.81, "c": 16.314}, "sites": [["Sr", "4d", 0.2292, 0.1665, 0.25], ["Nb", "4c", 0.3178, 0.25, 0], ["Nb", "8e", 0.1614, 0.5661, 0.0803], ["Nb", "8e", 0.3419, 0.6321, 0.636], ["O", "4d", 0.3995, 0.8358, 0.25], ["O", "8e", 0.098, 0.5105, 0.6472], ["O", "8e", 0.1203, 0.7186, 0.1345], ["O", "8e", 0.1237, 0.1056, 0.5063], ["O", "8e", 0.3618, 0.626, 0.5112], ["O", "8e", 0.3954, 0.2452, 0.1144], ["O", "8e", 0.4099, 0.0008, 0.6392]]}}, "values": {"formation_energy_eV_per_atom": -2.97, "energy_above_hull_meV_per_atom": 22, "cohesive_energy_eV_per_atom": 6.7, "band_gap_eV": 0.0, "states_at_fermi_level_per_eV_per_atom": 0.11, "unenhanced_sommerfeld_coefficient_mJ_per_K2_per_mol_of_atoms": 0.26, "density_g_per_cm3": 5.06, "volume_Å3_per_atom": 13.14, "magnetic_order": "ferromagnetic", "kind_of_order_is_decided_in_this_method": false, "net_moment_μB_per_formula_unit": 0.98, "dimensions_of_bonding": 3, "is_polar": false, "nearest_neighbours_Å": {"Nb–O": 1.84, "Sr–O": 2.54}, "neighbours": {"Sr": "9 O (7 at 2.54 to 2.82 and 2 at 3.26 Å) [1 more O at 3.80 Å]", "Nb1": "6 O (2 at 1.91, 2 at 1.92 and 2 at 2.26 Å) [NbO₆ octahedron, uneven bonds, angles 73 to 111°]", "Nb2": "6 O at 1.84 to 2.22 Å [NbO₆ octahedron, uneven bonds, angles 75 to 102°]", "Nb3": "6 O at 1.91 to 2.05 Å [NbO₆ octahedron, angles 78 to 99°]", "O1, O2 and O3": "2 Nb at 1.89 to 2.03 Å (129 to 148° apart) and 1 Sr at 2.68 to 2.82 Å", "O4": "3 Nb (1 at 1.92, 1 at 2.18 and 1 at 2.22 Å)", "O5": "3 Nb (1 at 1.98, 1 at 2.05 and 1 at 2.26 Å)", "O6": "2 Nb at 1.91 and 2.04 Å (110° apart) and 1 Sr at 2.54 Å", "O7": "2 Nb at 1.84 and 2.03 Å (141° apart) and 1 Sr at 3.26 Å"}, "shortest_distances_of_other_pairs_Å": {"Nb–Nb": 3.23, "Sr–Nb": 3.74}, "lowest_mixture_of_other_formulas": [{"formula": "SrNb2O6", "space_group": "P2_1/c", "share_of_atoms": 0.474, "formation_energy_eV_per_atom": -3.131, "structure_is_from": "the Materials Project"}, {"formula": "Nb12O29", "space_group": "C2/m", "share_of_atoms": 0.432, "formation_energy_eV_per_atom": -2.881, "structure_is_from": "the Materials Project"}, {"formula": "NbO2", "space_group": "I4_1/a", "share_of_atoms": 0.095, "formation_energy_eV_per_atom": -2.793, "structure_is_from": "the Materials Project"}], "energy_above_that_mixture_meV_per_atom": 22}, "notes_on_the_results": {"notes": ["The states at the Fermi level are averaged over about 0.1 eV. Its bands overlap so little that this average may be what gives it most of them, so they and the Sommerfeld coefficient are only rough.", "Through its 9 O, Sr shares edges with 6 Nb, and corners with 6 Nb. Through its 6 O, Nb1 shares edges with 2 Nb, and corners with 2 Sr and 6 Nb (Nb–O–Nb 124 to 131°). Through its 6 O, Nb2 shares edges with 1 Sr and 1 Nb, and corners with 1 Sr and 7 Nb (Nb–O–Nb 124 to 141°). Through its 6 O, Nb3 shares edges with 2 Sr and 1 Nb, and corners with 1 Sr and 5 Nb (Nb–O–Nb 129 to 148°).", "The relaxed crystal is itself among the listed phases, one built by analogy with a form of KNb₅O₁₃.", "The magnetic order is undecided, since a rougher run with opposed spins, which are slight within the atomic spheres, ended near or below parallel spins and wasn't followed up.", "It has no gap, as the valence and conduction bands overlap, by at least 0.08 eV."]}, "run_times": {"relaxation_and_ground_state": ["The learned potential PET-MAD, first guess at the structure, which DFT may not use (76 atoms): 19 s on 4 vCPUs (AMD EPYC).", "r²SCAN single point, 18 runs: from 31 s (76 atoms, 12 k-points, spin-polarised) to 5.0 min (152 atoms, 18 k-points, spin-polarised, light settings) on 16 vCPUs, summing to 32 min.", "r²SCAN relaxation, 2 runs (76 atoms, 48 k-points, 6 steps): 88 s and 7.6 min (spin-polarised) on 16 vCPUs (Intel Xeon).", "r²SCAN single point with band energies, 5 runs (76 atoms, 135 k-points, spin-polarised): from 2.8 min (bands at 12 k-points) to 5.6 min (bands at 46 k-points) on 16 vCPUs (Intel Xeon), summing to 21 min.", "Together these used 16 vCPU-hours."]}}